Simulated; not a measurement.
{"formula": "Ba2ZnAl5", "space_group": "Cmcm", "property": "magnetic ground state among collinear orders", "method": {"name": "r²SCAN", "program": "dft", "known_error": "On metals with no moment on V to Ni or in an f shell in our tests, it told rightly whether a magnet has a net moment or is an antiferromagnet in 4 of 7, gave moments to 7 of 18 that have no magnetic order, and made weak magnets' moments several times too large. Its competing phases and elements may have used any of our builds. Put on one zero, their energies agreed within 0.13 meV per atom in nine of ten, but about one magnetic run in fifty ended in another state."}, "notes": ["The moments are spins alone, and a site's is that within a sphere whose radius is about 0.4 of its atom's shortest bond.", "A label such as Ba1 counts that element's sites, in the structure's order.", "The polarisation is averaged over about 0.1 eV.", "This is the lowest state found from two collinear starts."], "caution": "Some of these results are doubtful; see the notes after them.", "structure": {"cell": {"a": 4.74, "b": 17.611, "c": 9.608}, "sites": [["Ba", "4a", 0, 0, 0], ["Ba", "4c", 0, 0.1984, 0.25], ["Zn", "4c", 0, 0.5564, 0.25], ["Al", "4c", 0, 0.4035, 0.25], ["Al", "8f", 0, 0.1891, 0.6086], ["Al", "8f", 0, 0.3501, 0.5164]], "relaxed_in": "r²SCAN", "starting_structure": "a calculated one from the Alexandria database"}, "values": {"magnetic_order": "ferromagnetic", "kind_of_order_is_decided_in_this_method": false, "net_moment_μB_per_formula_unit": 0.43, "magnetisation_T": 0.025, "site_moments_μB": {"Ba1": 0.05, "Zn": 0.04}, "spin_polarisation_at_fermi_level_percent": 1}, "ground_state": {"method": "r²SCAN", "program": "dft", "energy_above_hull_meV_per_atom": 88}, "notes_on_the_results": {"notes": ["The magnetic order is undecided, since no order with opposed spins was tried. The values are for parallel spins. DFT often gives a metal weak moments that the real one lacks, so this one's may not be real."]}}